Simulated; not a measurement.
{"formula": "La2Cu3GaSn4", "space_group": "P-4m2", "property": "plasma frequency and Fermi velocity", "method": {"name": "r²SCAN", "program": "The DFT code and BoltzTraP2 26.3.1", "known_error": "In our tests on 28 metals, its plasma frequencies missed the measured ones by 13% in the median and were mostly too high, most of all in the magnets Fe and FeSn, at 1.7 and 2.6 times the measured."}, "notes": ["BoltzTraP2 interpolated the bands from 4125 irreducible k-points. The sums over the Fermi surface are at 300 K, without spin–orbit coupling. The plasma frequency is Drude's, unscreened. All electrons are taken to have one mean free path λ, which isn't calculated. Correlations that make electrons heavier are left out.", "The remaining notes are on the crystal's structure and ground state.", "r²SCAN puts grey tin, the reference for Sn, about 0.1 eV per atom too far below white tin, the metal (against the real difference in Mehl et al., arXiv:2010.07168). So a metal's formation energy can be about 0.1 eV too high for each Sn atom, as our fit to measured intermetallics also finds, with a wide scatter. That changes its energy above the hull only where elemental Sn is a competing phase."], "values": {"plasma_frequency_eV": 2.96, "rms_fermi_velocity_1e5_m_per_s": 5.49, "resistivity_times_mean_free_path_1e-16_ohm_m2": 35.7, "lowest_plasma_frequency_eV": 1.54, "highest_plasma_frequency_eV": 3.46, "resistivity_times_mean_free_path_along_best_axis_1e-16_ohm_m2": 27.7, "resistivity_times_mean_free_path_along_worst_axis_1e-16_ohm_m2": 84.2}, "structure": {"cell": {"a": 4.518, "c": 10.827}, "sites": [["La", "2g", 0, 0.5, 0.2474], ["Cu", "1a", 0, 0, 0], ["Cu", "2g", 0, 0.5, 0.6302], ["Ga", "1b", 0.5, 0.5, 0], ["Sn", "1c", 0.5, 0.5, 0.5], ["Sn", "1d", 0, 0, 0.5], ["Sn", "2g", 0, 0.5, 0.8633]], "relaxed_in": "r²SCAN", "starting_structure": "a calculated one from the Alexandria database"}, "ground_state": {"method": "r²SCAN", "program": "dft", "energy_above_hull_meV_per_atom": 32, "magnetic_order": "none"}, "notes_on_the_results": {"notes": ["The plasma frequency is 3.46 eV in the ab plane and 1.54 along c, with a root mean square of 2.96. On their own k-mesh, these sums have 0.25 states per eV and atom at the Fermi level.", "The resistivity times λ is 27.7 × 10⁻¹⁶ Ω m² in the ab plane and 84.2 along c, with a harmonic mean of 35.7."]}, "run_times": {"this_property": ["r²SCAN single point with band energies (10 atoms, 196 k-points, bands at 42 k-points): 31 s on 4 vCPUs (AMD EPYC).", "r²SCAN single point with band energies, 13 runs (10 atoms, 196 k-points): from 17 s (bands at 105 k-points) to 71 s (bands at 1,375 k-points) on 16 vCPUs (AMD EPYC), summing to 9.0 min.", "BoltzTraP2, band interpolation and Boltzmann transport, 5 runs (10 atoms): from 2 s (5 bands, 42 irreducible k-points) to 19 s (6 bands, 1,507 irreducible k-points) on 4 vCPUs (AMD EPYC), summing to 35 s.", "BoltzTraP2, band interpolation and Boltzmann transport (10 atoms, 6 bands, 4,125 irreducible k-points): 1.7 min on 32 vCPUs (AMD EPYC).", "Together these used 3.4 vCPU-hours."]}}